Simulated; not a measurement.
{"material": "amorphous SiO₂/largely crystalline HfO₂ with an oxide layer of 75% Y and 25% Ti", "family": "dipole layers between amorphous silica and largely crystalline hafnia", "design": {"dopant": "Ti", "codopant": "Y", "share": 75}, "added_cations_1e14_per_cm2": {"Ti": 1.81, "Y": 5.44}, "method": "Learned potentials made this structure. NEP89 quenched the two films, and PET-MAD relaxed them, and then, with every mass set to 25 u, melted the middle of the stack at 5000 K, held it at 3200 K for 4.5 ps, cooled it to 1400 K in 9 ps and then to 100 K, and relaxed it. r²SCAN at 500 eV (PAW, Γ point, dipole correction) then relaxed it for up to 12 steps, towards 0.12 eV/Å. Atoms tagged 0 stayed where the potentials put them, and those tagged 2 moved as one body. The undoped stacks' and crystalline oxides' values were calculated beforehand in the DFT code, with the same PAW files. A threshold shift is the vacuum step of a blank, which is the same stack with a layer of HfO₂, less this stack's.", "check_against_measurements": "This method missed its check: for six elements, differences between mean shifts were 0.32 V off, where 0.25 was allowed and predicting no change gives 0.44. That supports a large change's direction, and not its size. The other quantities are unchecked. Measured with Ti alone, in other stacks: about +0.25 V for 1 nm of its oxide (Maeng et al., Applied Physics Letters 96, 082905, 2010). Measured with Y alone, in other stacks: −0.14 V for 0.1 nm of its oxide, and −0.22 V for 0.7 nm (Zheng et al., IEEE Transactions on Electron Devices, 2022).", "limits": "There is no silicon channel, gate metal or fixed charge, and the layer was put at the interface by hand. The potentials have no explicit long-range electrostatics. PET-MAD's energies favour large dipoles more than r²SCAN's do, so it probably exaggerates differences between layers. The slab's free faces can set its gap. The melt's height is fixed by an assumed volume for each oxide, which the added thickness mostly repeats.", "note": "This is one small glass. Its step scatters from glass to glass by 0.6 to 1.2 V, depending on the layer, so only the mean of many is a prediction. A state's shares are as the DFT code divides it among the atoms, and another division would give other shares.", "zero_of_the_shifts": "The blank only adds HfO₂ to HfO₂, which should shift nothing, yet its vacuum step lies 0.26 ± 0.05 V from that of the stack with no layer, for an unknown cause. So the zero of these shifts is unsure by about that much, and those from the blank were mostly more negative than the measured ones. This layer's mean shift is negative from the blank and positive from the stack with no layer, so the calculation doesn't show which way it moves a threshold.", "threshold_shift_of_all_cells_V": {"mean": -0.217, "standard_error": 0.07, "cells": 128, "mean_from_the_stack_with_no_layer": 0.047}, "r2SCAN": {"vacuum_step_hafnia_less_silica_eV": -1.218, "slab_gap_eV": 4.041, "highest_filled_state_shares": {"O": 0.94, "Si": 0.02, "Hf": 0.01, "Y": 0.01, "Ti": 0.01}, "lowest_empty_state_shares": {"O": 0.27, "Si": 0.0, "Hf": 0.13, "Y": 0.04, "Ti": 0.57}, "threshold_shift_V": -0.71, "largest_force_left_eV_per_angstrom": 0.203, "dopants": {"Ti": {"effective_coordination_number": 4.09, "oxygen_bond_angstrom": 1.839, "share_of_its_oxygens_on_Si": 0.0, "share_of_its_oxygens_on_Hf": 0.67}, "Y": {"effective_coordination_number": 5.32, "oxygen_bond_angstrom": 2.261, "share_of_its_oxygens_on_Si": 0.32, "share_of_its_oxygens_on_Hf": 0.6}}, "Si_O_Si_bridges": 44, "oxygens_on_one_Si": 8, "O_O_bonds": 0}, "structure_from_the_learned_potentials": {"cell_angstrom": [10.5, 10.5, 29.0], "elements": "O O O O Si O O Si Si Si O O Si O O O O Si Si O O O O O Si Si O Si O O O O O Si Si Si O Si Si Si Si O O O O O O Si O O O O O O O O O O Si Si Si O O Si O O Si O O O Si O O O O O Hf O O Hf O O O O Hf O O O O O O O Hf O Hf O Hf O O Hf O O Hf Hf Hf Hf O Hf Hf O O Hf O O Hf O O O O O O Hf Hf O Hf O O O O O Hf Hf Hf O O Hf O Hf O O Hf O O O Y Y O O Y Ti Y O Y O O O O O O O O Ti O Y O", "tags": "101101000001100010010001011001010111111110001101100101011110111010010001211112222122122111112211122211121112211212122121211121121212222212211222111111111111111111111", "positions_angstrom": [[4.58, 5.142, 10.032], [8.428, 9.501, 7.309], [1.228, 2.557, 9.524], [9.26, 7.544, 13.835], [6.46, 1.243, 5.833], [7.709, 7.071, 11.681], [7.334, 5.438, 5.55], [0.918, 10.482, 6.347], [5.293, 10.36, 8.078], [8.407, 6.592, 6.008], [3.147, 2.494, 5.916], [9.465, 5.271, 12.532], [6.808, 8.111, 10.869], [2.041, 4.934, 5.886], [6.105, 4.55, 7.8], [6.341, 0.931, 7.425], [5.168, 10.371, 9.661], [0.314, 2.493, 8.16], [7.405, 8.448, 8.005], [1.763, 9.959, 10.029], [0.814, 1.424, 7.07], [8.409, 8.034, 5.178], [5.873, 8.886, 7.616], [4.059, 6.415, 12.192], [0.693, 5.272, 6.754], [5.156, 10.318, 11.276], [5.331, 1.319, 11.805], [3.574, 0.929, 5.961], [9.287, 2.164, 8.553], [5.347, 2.781, 9.597], [3.861, 0.274, 7.437], [3.747, 9.716, 11.786], [2.281, 0.068, 5.449], [0.496, 9.473, 9.145], [10.053, 8.292, 15.049], [0.582, 5.176, 12.243], [7.204, 5.926, 13.914], [1.254, 6.709, 9.521], [9.031, 1.322, 9.933], [8.444, 6.44, 12.968], [2.153, 10.155, 11.602], [7.872, 6.982, 7.5], [10.147, 10.115, 5.398], [5.003, 0.852, 5.163], [6.37, 9.368, 11.792], [0.224, 7.951, 9.592], [0.218, 3.897, 7.419], [6.208, 2.396, 10.939], [1.957, 1.259, 11.8], [9.927, 5.966, 5.983], [1.153, 6.205, 7.982], [5.428, 7.518, 10.266], [7.592, 0.254, 5.172], [1.515, 9.206, 12.708], [3.555, 4.084, 7.927], [7.501, 1.529, 10.392], [2.81, 7.122, 9.861], [6.385, 3.644, 11.923], [0.949, 2.346, 11.146], [6.264, 4.364, 6.168], [4.157, 6.586, 10.579], [9.701, 10.37, 9.568], [0.822, 5.736, 10.723], [4.898, 4.13, 8.84], [9.895, 1.877, 11.192], [6.743, 2.852, 5.718], [3.355, 4.049, 6.301], [1.098, 3.645, 12.082], [0.94, 9.397, 7.551], [4.732, 4.597, 5.613], [8.635, 9.6, 5.7], [7.641, 8.572, 9.583], [4.486, 9.541, 22.022], [6.572, 0.554, 15.271], [0.624, 7.802, 19.958], [5.809, 4.36, 19.681], [9.277, 4.339, 18.023], [7.255, 0.794, 23.781], [1.957, 9.539, 21.816], [0.715, 2.541, 23.404], [7.255, 7.797, 23.793], [2.641, 4.295, 20.085], [7.255, 4.29, 23.788], [4.812, 4.295, 23.83], [4.204, 0.796, 18.24], [4.811, 7.789, 23.833], [4.49, 2.543, 22.017], [8.386, 7.851, 20.208], [8.257, 0.803, 20.217], [8.365, 4.325, 20.065], [2.951, 6.46, 17.887], [3.036, 9.453, 18.185], [5.96, 2.542, 23.41], [9.733, 9.54, 22.024], [4.26, 4.966, 16.584], [0.253, 5.908, 18.334], [6.775, 2.556, 19.646], [4.813, 0.794, 23.833], [7.206, 6.05, 21.832], [5.958, 9.541, 23.413], [2.498, 4.152, 16.803], [3.175, 7.745, 20.138], [9.58, 0.736, 18.548], [0.71, 6.042, 23.406], [1.76, 2.438, 19.751], [1.705, 9.536, 19.709], [0.532, 0.715, 19.968], [3.372, 7.791, 22.301], [5.954, 6.042, 23.413], [0.16, 3.074, 18.813], [8.138, 2.355, 18.124], [8.619, 7.793, 22.315], [5.556, 9.478, 17.67], [7.205, 9.543, 21.828], [6.921, 5.957, 19.792], [4.489, 6.043, 22.013], [10.067, 4.295, 23.835], [8.355, 9.564, 18.262], [2.008, 7.795, 23.779], [5.757, 0.713, 19.721], [9.735, 6.045, 22.02], [1.867, 6.129, 19.61], [6.978, 9.571, 19.711], [3.127, 0.775, 20.152], [3.375, 4.293, 22.298], [3.878, 0.473, 16.201], [3.568, 5.965, 15.081], [1.962, 2.544, 21.816], [5.84, 7.779, 19.756], [2.008, 4.288, 23.773], [4.36, 7.875, 18.378], [3.377, 0.792, 22.299], [8.623, 4.294, 22.313], [10.068, 0.793, 23.833], [9.738, 2.545, 22.021], [0.713, 9.539, 23.405], [0.367, 9.483, 18.068], [8.625, 0.793, 22.31], [2.008, 0.789, 23.769], [8.186, 6.241, 18.239], [9.633, 7.815, 18.54], [1.959, 6.048, 21.82], [10.066, 7.79, 23.837], [7.21, 2.547, 21.826], [1.313, 5.804, 15.885], [6.83, 2.477, 16.189], [2.441, 1.82, 17.956], [4.598, 8.637, 14.726], [2.894, 7.728, 13.6], [5.271, 9.945, 15.742], [7.414, 6.37, 16.112], [10.452, 4.151, 16.269], [1.355, 10.375, 15.974], [7.896, 4.391, 16.513], [5.538, 6.438, 17.344], [10.425, 1.328, 16.879], [5.43, 2.42, 17.87], [5.436, 3.988, 15.298], [9.426, 7.464, 16.363], [1.725, 1.9, 15.188], [9.949, 9.853, 15.113], [1.2, 2.738, 16.584], [1.344, 5.893, 13.47], [5.351, 4.89, 13.278], [1.199, 7.992, 15.256]]}, "structure_after_r2SCAN": {"cell_angstrom": [10.5, 10.5, 29.0], "elements": "O O O O Si O O Si Si Si O O Si O O O O Si Si O O O O O Si Si O Si O O O O O Si Si Si O Si Si Si Si O O O O O O Si O O O O O O O O O O Si Si Si O O Si O O Si O O O Si O O O O O Hf O O Hf O O O O Hf O O O O O O O Hf O Hf O Hf O O Hf O O Hf Hf Hf Hf O Hf Hf O O Hf O O Hf O O O O O O Hf Hf O Hf O O O O O Hf Hf Hf O O Hf O Hf O O Hf O O O Y Y O O Y Ti Y O Y O O O O O O O O Ti O Y O", "tags": "101101000001100010010001011001010111111110001101100101011110111010010001211112222122122111112211122211121112211212122121211121121212222212211222111111111111111111111", "positions_angstrom": [[4.524, 5.101, 10.097], [8.428, 9.501, 7.309], [1.244, 2.544, 9.499], [8.953, 7.411, 13.266], [6.46, 1.243, 5.833], [7.35, 6.642, 11.31], [7.334, 5.438, 5.55], [0.918, 10.482, 6.347], [5.293, 10.36, 8.078], [8.407, 6.592, 6.008], [3.147, 2.494, 5.916], [9.218, 5.002, 12.338], [6.646, 7.961, 10.726], [2.041, 4.934, 5.886], [6.105, 4.55, 7.8], [6.341, 0.931, 7.425], [5.146, 10.355, 9.659], [0.314, 2.493, 8.16], [7.405, 8.448, 8.005], [1.666, 9.873, 10.166], [0.814, 1.424, 7.07], [8.409, 8.034, 5.178], [5.873, 8.886, 7.616], [3.928, 6.498, 12.116], [0.693, 5.272, 6.754], [5.148, 10.225, 11.267], [5.399, 1.223, 11.791], [3.574, 0.929, 5.961], [9.287, 2.164, 8.553], [5.325, 2.752, 9.573], [3.861, 0.274, 7.437], [3.719, 9.694, 11.795], [2.281, 0.068, 5.449], [0.474, 9.451, 9.147], [9.442, 8.231, 14.585], [0.334, 5.112, 12.069], [6.882, 5.759, 13.615], [1.087, 6.676, 9.496], [9.047, 1.279, 9.901], [8.135, 6.161, 12.656], [2.161, 10.224, 11.682], [7.872, 6.982, 7.5], [10.147, 10.115, 5.398], [5.003, 0.852, 5.163], [6.274, 9.155, 11.763], [0.105, 7.942, 9.552], [0.218, 3.897, 7.419], [6.242, 2.28, 10.857], [2.057, 1.336, 11.735], [9.927, 5.966, 5.983], [1.153, 6.205, 7.982], [5.225, 7.554, 10.036], [7.592, 0.254, 5.172], [1.547, 9.48, 12.961], [3.555, 4.084, 7.927], [7.502, 1.406, 10.306], [2.622, 7.07, 9.889], [6.489, 3.521, 11.814], [0.954, 2.338, 11.11], [6.264, 4.364, 6.168], [4.019, 6.604, 10.504], [9.681, 10.344, 9.505], [0.506, 5.618, 10.532], [4.898, 4.13, 8.84], [9.926, 1.797, 11.169], [6.743, 2.852, 5.718], [3.355, 4.049, 6.301], [1.06, 3.664, 12.002], [0.94, 9.397, 7.551], [4.732, 4.597, 5.613], [8.635, 9.6, 5.7], [7.594, 8.56, 9.586], [3.597, 9.539, 21.446], [6.139, 0.409, 15.037], [-0.212, 7.827, 19.403], [4.946, 4.306, 19.131], [8.481, 4.378, 17.442], [6.366, 0.792, 23.206], [1.068, 9.537, 21.24], [-0.174, 2.539, 22.828], [6.366, 7.795, 23.217], [1.812, 4.277, 19.54], [6.366, 4.288, 23.212], [3.923, 4.293, 23.254], [3.413, 0.768, 17.633], [3.922, 7.787, 23.257], [3.602, 2.541, 21.441], [7.539, 7.89, 19.628], [7.439, 0.799, 19.63], [7.498, 4.314, 19.463], [2.163, 6.365, 17.499], [2.31, 9.412, 17.642], [5.071, 2.54, 22.834], [8.844, 9.538, 21.449], [3.641, 4.646, 16.364], [-0.533, 5.918, 17.766], [5.988, 2.577, 19.091], [3.924, 0.792, 23.257], [6.317, 6.048, 21.256], [5.07, 9.539, 22.838], [1.802, 4.004, 16.422], [2.311, 7.753, 19.61], [8.814, 0.755, 17.936], [-0.179, 6.04, 22.83], [0.973, 2.426, 19.142], [0.894, 9.552, 19.111], [-0.272, 0.736, 19.391], [2.483, 7.789, 21.725], [5.066, 6.04, 22.838], [-0.643, 3.048, 18.222], [7.334, 2.344, 17.541], [7.73, 7.791, 21.739], [4.873, 9.412, 17.314], [6.316, 9.541, 21.252], [6.04, 5.957, 19.16], [3.6, 6.041, 21.438], [9.178, 4.293, 23.259], [7.569, 9.586, 17.689], [1.119, 7.793, 23.204], [4.942, 0.789, 19.086], [8.846, 6.043, 21.444], [0.998, 6.126, 19.116], [6.172, 9.585, 19.134], [2.323, 0.774, 19.564], [2.486, 4.291, 21.722], [3.305, 0.174, 15.577], [2.969, 5.987, 15.061], [1.073, 2.542, 21.24], [4.988, 7.788, 19.342], [1.119, 4.286, 23.197], [3.551, 7.801, 17.944], [2.488, 0.79, 21.723], [7.734, 4.292, 21.737], [9.179, 0.791, 23.257], [8.849, 2.543, 21.445], [-0.176, 9.537, 22.83], [-0.42, 9.504, 17.511], [7.736, 0.791, 21.734], [1.119, 0.787, 23.194], [7.418, 6.287, 17.699], [8.82, 7.863, 17.984], [1.07, 6.046, 21.244], [9.177, 7.788, 23.261], [6.321, 2.545, 21.251], [0.739, 5.799, 15.642], [6.165, 2.487, 15.612], [1.62, 1.672, 17.334], [4.762, 8.096, 14.7], [2.661, 7.572, 13.614], [4.867, 9.774, 15.42], [6.49, 6.545, 15.656], [9.727, 4.182, 15.727], [0.726, 10.399, 15.179], [7.048, 4.452, 16.044], [4.811, 6.219, 17.211], [9.661, 1.303, 16.23], [4.533, 2.528, 17.166], [4.698, 3.948, 14.772], [8.55, 7.554, 15.805], [1.016, 1.978, 14.555], [9.347, 9.784, 14.404], [0.399, 2.707, 15.982], [1.044, 5.996, 13.194], [5.108, 4.731, 12.812], [0.545, 7.949, 15.022]]}, "run_times": ["melt and quench of 2 cells with the learned potential PET-MAD, 64 runs (165 atoms): 2,120 to 9,281 s each on 4 vCPUs (AMD EPYC, Intel Xeon).", "r²SCAN relaxation, 128 runs (165 atoms): 113 to 1,138 s each on 16 vCPUs (AMD EPYC, Intel Xeon).", "HSE06 single point, 4 runs (165 atoms): 720 to 931 s each on 16 vCPUs (Intel Xeon)."]}